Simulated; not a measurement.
{"formula": "Sc5Si2Sb2", "space_group": "Cmce", "property": "plasma frequency and Fermi velocity", "method": {"name": "r²SCAN", "program": "The DFT code and BoltzTraP2 26.3.1", "known_error": "In our tests on 28 metals, its plasma frequencies missed the measured ones by 13% in the median and were mostly too high, most of all in the magnets Fe and FeSn, at 1.7 and 2.6 times the measured."}, "notes": ["BoltzTraP2 interpolated the bands from 688 irreducible k-points. The sums over the Fermi surface are at 300 K, without spin–orbit coupling. The plasma frequency is Drude's, unscreened. All electrons are taken to have one mean free path λ, which isn't calculated. Correlations that make electrons heavier are left out."], "structure": {"cell": {"a": 14.245, "b": 7.365, "c": 7.379}, "sites": [["Sc", "4a", 0, 0, 0], ["Sc", "16g", 0.1237, 0.1656, 0.3337], ["Si", "8f", 0, 0.1303, 0.6289], ["Sb", "8d", 0.2061, 0, 0]], "relaxed_in": "r²SCAN", "starting_structure": "a calculated one from the Alexandria database"}, "values": {"plasma_frequency_eV": 1.89, "rms_fermi_velocity_1e5_m_per_s": 2.0, "resistivity_times_mean_free_path_1e-16_ohm_m2": 30.7, "lowest_plasma_frequency_eV": 1.31, "highest_plasma_frequency_eV": 2.19, "resistivity_times_mean_free_path_along_best_axis_1e-16_ohm_m2": 25.9, "resistivity_times_mean_free_path_along_worst_axis_1e-16_ohm_m2": 48.7}, "ground_state": {"method": "r²SCAN", "program": "dft", "energy_above_hull_meV_per_atom": 0, "magnetic_order": "none"}, "notes_on_the_results": {"notes": ["The plasma frequency is 2.19 eV along b, 2.04 along c and 1.31 along a, with a root mean square of 1.89. On their own k-mesh, these sums have 0.73 states per eV and atom at the Fermi level.", "The resistivity times λ is 25.9 × 10⁻¹⁶ Ω m² along c, 25.9 along b and 48.7 along a, with a harmonic mean of 30.7."]}, "run_times": {"this_property": ["r²SCAN single point with band energies, 7 runs (18 atoms, 144 k-points): from 22 s (bands at 42 k-points) to 65 s (bands at 688 k-points) on 16 vCPUs (AMD EPYC), summing to 4.0 min.", "BoltzTraP2, band interpolation and Boltzmann transport, 4 runs (18 atoms, 8 bands): from 2 s (42 irreducible k-points) to 4 s (688 irreducible k-points) on 4 vCPUs, summing to 12 s.", "Together these used 64 vCPU-minutes."]}}